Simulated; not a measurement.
{"formula": "MnPtCl6", "space_group": "C2", "property": "magnetic ground state among collinear orders", "method": {"name": "r²SCAN+U+rVV10 (U = 1.7 eV on Mn)", "program": "dft", "known_error": "On oxides and halides with a U in our tests, it told rightly whether a magnet has a net moment or is an antiferromagnet in 158 of 184, missed measured ordered moments by 0.3 μB on average, and gave an order to 10 of 11 that really have none. Its competing phases and elements may have used any of our builds. Put on one zero, their energies agreed within 0.13 meV per atom in nine of ten, but about one magnetic run in fifty ended in another state."}, "notes": ["The moments are spins alone, and a site's is that within a sphere whose radius is about 0.4 of its atom's shortest bond.", "The values with spin–orbit coupling rest on a further run, with no atom moved and the spins started along c. All the others leave it out.", "In our tests on five chlorides and bromides, the gap in r²SCAN with a U was up to 1.5 eV too narrow."], "caution": "Some of these results are doubtful; see the notes after them.", "values": {"magnetic_order": "ferromagnetic", "kind_of_order_is_decided_in_this_method": false, "net_moment_μB_per_formula_unit": 5.0, "magnetisation_T": 0.31, "site_moments_μB": {"Mn": 4.47}, "with_spin_orbit": {"sizes_of_spin_moments_μB": {"Mn": 4.47}, "net_spin_moment_μB_per_formula_unit": 5.0}, "without_it_on_the_same_k_points": {"sizes_of_spin_moments_μB": {"Mn": 4.47}, "net_spin_moment_μB_per_formula_unit": 5.0}, "list_of_orders": [{"order": "spins opposed in all of the Mn–Mn pairs at 6.09 Å and none at 6.19 Å", "energy_meV_per_magnetic_atom": -0.2}, {"order": "parallel spins", "energy_meV_per_magnetic_atom": 0}, {"order": "spins opposed in none of the Mn–Mn pairs at 6.09 Å and half at 6.19 Å", "energy_meV_per_magnetic_atom": 0.0}, {"order": "spins opposed in all of the Mn–Mn pairs at 6.09 Å and all at 6.19 Å", "energy_meV_per_magnetic_atom": 0.1}]}, "structure": {"cell": {"a": 6.214, "b": 10.696, "c": 6.085, "beta": 109.38}, "sites": [["Mn", "2a", 0, 0, 0], ["Pt", "2a", 0, 0.6664, 0], ["Cl", "4c", 0.2246, 0.821, 0.2392], ["Cl", "4c", 0.2321, 0.5136, 0.2372], ["Cl", "4c", 0.232, 0.6648, 0.7674]], "relaxed_in": "r²SCAN+U+rVV10 (U = 1.7 eV on Mn)", "starting_structure": "a guess, made by putting other elements into another crystal's structure, and relaxing or resizing it with learned potentials"}, "ground_state": {"method": "r²SCAN+U+rVV10", "program": "dft", "energy_above_hull_meV_per_atom": 0}, "notes_on_the_results": {"notes": ["By their coarse meshes of k-points, the list's energies can be several meV off.", "The lowest orders that were compared lie within 1 meV per magnetic atom of each other, so in this method the crystal would order only below about 10 K, if at all, unless other pairs of spins couple more strongly.", "The magnetic order is undecided, since the lowest states are too close to rank with confidence. One of them has opposed spins and no net moment, and the values are for another.", "No state is clearly lower than this one, of those found from ten collinear starts. The list's distances and energies, per Mn, are from rougher runs with fewer k-points, on the structure relaxed from parallel spins. With the full k-points, and relaxed only where that promised a gain, the best other state lies 0.2 meV per Mn lower. That is so slight that parallel spins are shown by convention. The gap depends on the order: in r²SCAN+U+rVV10 and on the same k-points, another state, with opposed spins and no net moment, has a gap that is 0.14 eV wider. The list leaves out further states, from +0.2 up."]}}